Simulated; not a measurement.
{"formula": "SnPO3F", "space_group": "P2_1/c", "property": "point defect", "of": {"defect": "F on O's site", "site": ["O", "4e", 0.2401, 0.5752, 0.9829]}, "method": {"name": "r²SCAN+rVV10 supercell at one k-point, searched from several starting structures in PBEsol, corrected for its size, and set against HSE06's band edges", "program": "VASP 6.6.1, with our DFT code for the band edges and the permittivity, and pydefect 0.10.1 for the correction", "known_error": "This sort of defect wasn't checked systematically, but donors' levels deeper than 0.1 eV were 0.4 eV from measured ones on average, and anion vacancies' 0.6 eV; formation energies were 0.5 eV off for Schottky and Frenkel pairs, nearly all in halides, and a like calculation of neutral oxygen vacancies was 0.8 eV off."}, "notes": ["Charges from +1 to −1 were calculated, in a supercell of 96 atoms whose images lie 10.3 Å apart. There, at one mean-value k-point, away from Γ, VASP relaxed 13 defect structures with PBEsol, and then, with r²SCAN+rVV10, the best at each charge that the defect held. A relaxation stops, often at its first step in the second functional, once it is predicted to gain under 4 meV more in the first or 8 meV in the second, and that gain is counted. One that runs out of steps may have up to 50 meV left. The size correction (after Kumagai and Oba) uses a static permittivity of 7.8 to 8.9 by axis. Of three sites it is on the one that is lowest at a charge of +1, by 0.10 and 0.36 eV in PBEsol. Its other charges were started only there, and on another site its levels may differ.", "The remaining notes are on the crystal's structure and ground state.", "The gap in r²SCAN+rVV10 is typically 20 to 30% too narrow, by our tests."], "caution": "Some of these results are doubtful; see the notes after them.", "values": {"host_band_gap_eV": 4.45, "stable_charges": [1, -1], "transition_levels": [{"charges": "+1/-1", "above_valence_band_eV": 2.72, "below_conduction_band_eV": 1.74}], "formation_energy_with_fermi_level_at_valence_band_top_eV": {"+1": -1.48, "-1": 3.96}, "formation_energy_with_fermi_level_in_mid_gap_eV": 0.75, "growth_for_these_energies": {"favours_the_defect": "most", "chemical_potentials_from_elements_at_0_K_eV": {"F": -3.47, "O": -3.27}, "in_equilibrium_with": ["elemental P", "solid SnF₂ from the Materials Project", "solid Sn(PF₆)F (structure by analogy)"]}, "opposite_growth": {"chemical_potentials_from_elements_at_0_K_eV": {"F": -3.42, "O": -2.87}, "in_equilibrium_with": ["solid SnPO₄ (structure by analogy)"], "adds_to_formation_energy_eV": 0.35}}, "structure": {"cell": {"a": 4.623, "b": 12.443, "c": 6.099, "beta": 98.1}, "sites": [["Sn", "4e", 0.0289, 0.1249, 0.2655], ["P", "4e", 0.4029, 0.6483, 0.8419], ["O", "4e", 0.2132, 0.7302, 0.7071], ["O", "4e", 0.2401, 0.5752, 0.9829], ["O", "4e", 0.3138, 0.1948, 0.5387], ["F", "4e", 0.4998, 0.5718, 0.6614]], "relaxed_in": "r²SCAN+rVV10", "starting_structure": "a calculated one from the Materials Project"}, "ground_state": {"method": "r²SCAN+rVV10", "program": "our DFT code", "energy_above_hull_meV_per_atom": 0, "magnetic_order": "none"}, "notes_on_the_results": {"notes": ["Aligned by the mean electrostatic potential, HSE06's valence-band top lies 0.41 eV below r²SCAN+rVV10's, and its conduction-band bottom 0.37 eV above r²SCAN+rVV10's, whose gap is 3.67 eV with the supercell's settings. These values leave out spin–orbit coupling, which narrows the ground state's gap by 0.02 eV. Unless it is said below, a deep level stays put while those edges move, so its depth changes by that edge's shift.", "The level (+1/−1) takes more than one electron at once (negative U), and there the charge 0 lies 0.68 eV higher with its electron self-trapped (and its self-interaction taken out).", "At a charge of +1, it has 1 P at 1.56 Å, where O had 1 P at 1.52 Å. At a charge of −1, it has 2 Sn at 2.10 to 2.28 Å, where O had 1 P at 1.52 Å and 1 Sn at 2.20 Å (of which 1 P is now 3.19 Å away), and lies 0.6 Å off the site, and one P atom has moved 1.1 Å away from the defect's site.", "These further numbers aren't settled. The distortion that traps the electron costs 1.79 eV, so that its light would peak at 1.60 eV.", "With the Fermi level at the valence-band top, the formation energy is 1.92 eV at a charge of 0. By these runs that charge is never stable.", "F₂ and O₂ are taken as no richer than at 1000 K and 1 bar, and all else is at 0 K. With the Fermi level less than 1.48 eV above the valence-band top, or less than 0.49 eV below the conduction-band bottom, its energy is below zero, so it would form until it had pushed the Fermi level back.", "Only the nearest neighbours are listed, so longer bonds may be left out. HSE06 often makes so wide a gap too narrow, by a few tenths of an eV or, in the widest, by over 2 eV, so levels may lie further from one edge or both than is given, and one just inside the true gap may be missed. The edges' error also passes into the formation energies of charged states, and of those with a shallow or localised carrier."]}, "run_times": {"this_property": ["Our DFT code, r²SCAN single point (24 atoms, 24 k-points): 14 s on 4 vCPUs (AMD EPYC).", "Our DFT code, r²SCAN single point (24 atoms, 112 k-points): 11 s on 16 vCPUs (AMD EPYC).", "Our DFT code, r²SCAN single point with band energies, 3 runs (24 atoms): from 7 s (24 k-points, bands at 24 k-points) to 13 s (56 k-points, bands at 4 k-points) on 16 vCPUs (AMD EPYC), summing to 33 s.", "Our DFT code, HSE06 single point with band energies (24 atoms, 18 k-points, bands at 1 k-point): 2.1 min on 16 vCPUs (AMD EPYC).", "Our DFT code, r²SCAN DFPT Γ-point phonons, permittivity and Born charges with their ground state (24 atoms, 24 k-points, further k-points of its own for the field's response): 65 s on 16 vCPUs (AMD EPYC).", "pydefect, finite-size charge corrections, 16 runs: 2 to 3 s each on 4 vCPUs (AMD EPYC), summing to 47 s.", "Its runs, timed or not, include those on the perfect crystal, and any on an element, but not those behind its hull of competing phases."]}}